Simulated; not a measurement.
{"formula": "K2MnNp2Se6", "space_group": "C2/m", "property": "band gap", "method": {"name": "HSE06, without phonons or spin–orbit coupling", "program": "dft", "known_error": "We have no test on such magnets, and in our tests on four magnetic dioxides of actinides HSE06 missed the measured gap by 0.3 eV on average."}, "notes": ["Whether the gap is direct is judged in the zone of the magnetic cell, which is twice as large as the crystal's primitive cell and folds its bands.", "Spin–orbit coupling, which is left out, splits a partly filled f shell, and may change this gap markedly.", "The remaining notes are on the crystal's structure and ground state.", "A partly filled 5f shell has several states in r²SCAN, and a calculation can end in one that is up to 0.1 eV per atom above the lowest, with another gap and another ranking of the magnetic orders.", "The ground state's moments on neptunium are the spins alone, without the orbital moments that spin–orbit coupling brings. The real moments on neptunium, and their order, may be quite different, or they may vanish.", "r²SCAN puts the filled 5f levels of neptunium too high and the empty ones too low, so the real gap may be much wider than r²SCAN's.", "r²SCAN+rVV10 can choose the wrong magnetic order, or give one to a crystal that really has none."], "values": {"band_gap_eV": 1.88, "gap_type": "indirect, but nearly direct", "least_direct_gap_eV": 1.9, "band_gap_with_spin_orbit_eV": null}, "structure": {"cell": {"a": 7.055, "b": 12.205, "c": 8.045, "beta": 106.91}, "sites": [["K", "4g", 0, 0.1661, 0], ["Mn", "2c", 0, 0, 0.5], ["Np", "4h", 0, 0.3337, 0.5], ["Se", "4i", 0.2588, 0, 0.3011], ["Se", "8j", 0.2313, 0.1646, 0.701]], "relaxed_in": "r²SCAN+rVV10", "starting_structure": "a calculated one from the Alexandria database"}, "ground_state": {"method": "r²SCAN+rVV10", "program": "dft", "energy_above_hull_meV_per_atom": 40, "band_gap_eV": 0.87, "band_gap_with_spin_orbit_eV": 0.82, "magnetic_order": "antiferromagnetic"}, "notes_on_the_results": {"notes": ["HSE06 with spin–orbit coupling isn't set up here for magnets. The change that the coupling makes in r²SCAN+rVV10 would leave a gap of 1.83 eV, but what it does to this partly filled shell there needn't hold in HSE06."]}, "run_times": {"this_property": ["HSE06 single point with band energies, 2 runs (22 atoms, 12 k-points, bands at 5 k-points, spin-polarised): 13 to 23 min each on 32 vCPUs (Intel Xeon).", "PBEsol+U single point, with its SCF unconverged (22 atoms, 4 k-points, spin-polarised): 3.0 min on 4 vCPUs (Intel Xeon).", "PBEsol+U single point, 2 runs (22 atoms, 4 k-points, spin-polarised): 43 s to 9.2 min each on 4 vCPUs (Intel Xeon).", "PBEsol+U search for the lowest filling of the orbitals (22 atoms, 4 k-points, spin-polarised, light settings): 5.3 min on 4 vCPUs (Intel Xeon).", "Together these used 20 vCPU-hours."]}}